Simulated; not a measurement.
{"subject": "Segregation of Re to the coincidence interface of Cu(111) with Si-terminated 3C-SiC(111)", "series": ["Guests at the coincidence interface of Cu(111) with Si-terminated 3C-SiC(111), in which the guest changes", "Re at the interfaces of Cu (fcc), in which the other material or the faces that meet changes"], "method": "Plane-wave PAW r²SCAN, at a cutoff of 450 eV, with no spin–orbit coupling, zero-point energy or entropy. The periodic cell has 163 sites and one guest for every 0.72 nm² of the interface, 9.1 Å from its images. Its size is fixed, and its second interface, whose atoms are held, is 14.4 Å away across the Cu. The learned potential PET-MAD proposed forms at the interface from 25 starts. r²SCAN relaxed 6 of those forms, mostly the likeliest to be lowest. The perfect crystal, in a cell of 108 sites, was searched likewise. The starts had the guest both on sites and in holes, and an atom that it replaces goes to the perfect crystal. A guest beside a vacancy wasn't tried, and a large one may lie lower there. Nor was it tried on the sites of the SiC or inside that, where it may lie lower. Relaxations ran to 0.015 eV/Å, looser than the program's default, on 6 k-points with a Gaussian smearing of 0.25 eV. Each energy is a single point on 34 k-points, at a smearing of 0.15 eV, with a search for lower electronic states, extrapolated to no smearing. In those the program solves a few k-points and interpolates to the rest, which isn't its default, and the search's trials take a coarser mesh. The other cells' meshes are about as dense. The other methods are such single points on r²SCAN's lowest structures, scaled to their own volume of Cu: PBEsol (390 eV, lengths × 0.9964) and RPBE (390 eV, lengths × 1.0269). Neighbours are an element's atoms up to 1.25 times as far as its nearest. A segregation energy is a form's energy less that of the guest's lowest form in the perfect crystal, so a negative one means that the interface binds it. Whether the guest would dissolve or precipitate isn't tested.", "known_errors": "In our tests on 6 cases at interfaces, twice the area moved the lowest segregation energy by 0.04 eV on average (8% of the mean size, and at most 0.11 eV), and the change in the work of separation by 0.07 eV on average (8% of the mean size, and at most 0.18 eV). Harder searches on other potentials found a form over 0.05 eV lower, in the bulk or at the interface, in none of 20 random cases, and on the faces in 4 of 20. None of those tests had a compound wire or SiO2. ", "lab_check": "Too few measurements could be compared to pass or fail our segregation energies at interfaces. Against the only one, a loosely measured enthalpy at Al's interface with Al₂O₃, r²SCAN bound the guest too weakly, by 57% of the measured size.", "clean_interface": {"method": "r²SCAN", "surface_cells_of_wire_and_partner": [13, 9], "angle_between_their_shortest_lattice_vectors_deg": 13.9, "wire_strain_percent": 0, "partner_principal_strains_percent": [-1.4, -1.4], "wire_thickness_A": 14.4, "partner_thickness_A": 10.3, "wire_atoms_in_a_full_layer": 13, "wire_atoms_added_at_the_interface": 0, "wires_outer_layers": [{"atoms": 13, "spacing_from_the_partners_first_layer_A": 2.2}], "pairs_across_the_interface": {"Cu-C": {"shortest_A": 2.81}, "Cu-Si": {"shortest_A": 2.33, "within_2.92_A": {"pairs_per_nm2": 26.4, "mean_A": 2.55}}}, "work_of_separation_J_m2": 3.3, "work_of_parting_one_layer_within_the_wire_J_m2": 2.95, "found_by": "learned potentials' searches over translations and the number of the wire's atoms, with the lowest forms relaxed in r²SCAN. The orientation and termination were chosen, and the interface was kept sharp."}, "in_the_perfect_crystal": [{"form": "in place of Cu", "r²SCAN": {"site_without_the_guest": {"neighbours": "12 Cu at a mean 2.53 Å", "Voronoi_volume_A3": 11.4}, "guest_to_neighbours_A": {"Cu": [2.56, 2.56, 2.56, 2.56, 2.56, 2.56, 2.56, 2.56, 2.56, 2.56, 2.56, 2.56]}, "guest_Voronoi_volume_A3": 11.8, "largest_move_of_the_host_A": 0.03, "guest_Bader_charge_e": 0.0, "guest_Hirshfeld_moment_muB": 0.0}, "PBEsol": {"guest_Hirshfeld_moment_muB": 0.0}, "RPBE": {"guest_Hirshfeld_moment_muB": 0.0}}], "at_the_interface": [{"form": "in place of Cu, 1.0 Å from the plane", "such_places_per_nm2": 4.17, "r²SCAN": {"site_without_the_guest": {"neighbours": "9 Cu at a mean 2.56 Å, 3 Si at a mean 2.78 Å and 1 C at a mean 2.81 Å", "Voronoi_volume_A3": 12.4}, "guest_off_that_site_A": 0.45, "guest_to_neighbours_A": {"C": [2.42], "Si": [2.52, 2.53, 2.61], "Cu": [2.56, 2.57, 2.58, 2.62, 2.63, 2.65, 2.77, 2.77, 2.83]}, "guest_Voronoi_volume_A3": 12.5, "largest_move_of_the_host_A": 0.32, "guest_Bader_charge_e": -0.11, "guest_Hirshfeld_moment_muB": 0.0, "segregation_energy_eV": -1.15}, "PBEsol": {"guest_Hirshfeld_moment_muB": 0.0}, "RPBE": {"guest_Hirshfeld_moment_muB": 0.0}}, {"form": "in place of Cu, 0.7 Å from the plane", "such_places_per_nm2": 4.17, "r²SCAN": {"site_without_the_guest": {"neighbours": "1 Si at a mean 2.38 Å, 9 Cu at a mean 2.53 Å and 3 C at a mean 3.47 Å", "Voronoi_volume_A3": 12.3}, "guest_off_that_site_A": 0.77, "guest_to_neighbours_A": {"C": [2.43], "Si": [2.44, 2.6, 2.67], "Cu": [2.5, 2.54, 2.6, 2.62, 2.65, 2.71, 2.73, 2.81, 2.83]}, "guest_Voronoi_volume_A3": 12.6, "largest_move_of_the_host_A": 0.63, "guest_Bader_charge_e": -0.12, "guest_Hirshfeld_moment_muB": 0.0, "segregation_energy_eV": -0.8}}, {"form": "in place of Cu, 3.2 Å from the plane", "such_places_per_nm2": 1.39, "r²SCAN": {"site_without_the_guest": {"neighbours": "12 Cu at a mean 2.53 Å", "Voronoi_volume_A3": 11.5}, "guest_to_neighbours_A": {"Cu": [2.55, 2.55, 2.55, 2.56, 2.56, 2.56, 2.56, 2.56, 2.56, 2.58, 2.58, 2.58]}, "guest_Voronoi_volume_A3": 11.9, "largest_move_of_the_host_A": 0.04, "guest_Bader_charge_e": 0.01, "guest_Hirshfeld_moment_muB": 0.0, "segregation_energy_eV": -0.28}}, {"form": "in place of Cu, 3.2 Å from the plane", "such_places_per_nm2": 4.17, "r²SCAN": {"site_without_the_guest": {"neighbours": "12 Cu at a mean 2.52 Å", "Voronoi_volume_A3": 11.4}, "guest_to_neighbours_A": {"Cu": [2.51, 2.54, 2.54, 2.55, 2.55, 2.56, 2.56, 2.56, 2.56, 2.56, 2.58, 2.59]}, "guest_Voronoi_volume_A3": 11.8, "largest_move_of_the_host_A": 0.14, "guest_Bader_charge_e": -0.03, "guest_Hirshfeld_moment_muB": 0.0, "segregation_energy_eV": -0.26}}, {"form": "in place of Cu, 3.2 Å from the plane (the tightest site)", "such_places_per_nm2": 4.17, "r²SCAN": {"site_without_the_guest": {"neighbours": "12 Cu at a mean 2.53 Å", "Voronoi_volume_A3": 11.4}, "guest_to_neighbours_A": {"Cu": [2.53, 2.53, 2.55, 2.55, 2.55, 2.56, 2.56, 2.56, 2.56, 2.57, 2.58, 2.6]}, "guest_Voronoi_volume_A3": 11.8, "largest_move_of_the_host_A": 0.08, "guest_Bader_charge_e": -0.01, "guest_Hirshfeld_moment_muB": 0.0, "segregation_energy_eV": -0.26}}], "lowest_form": {"segregation_energy_eV": {"r²SCAN": -1.15, "PBEsol": -1.11, "RPBE": -1.02}, "agreement": "The methods agree on the sign. In r²SCAN, PBEsol and RPBE the interface binds the guest. They span 0.13 eV, or 11% of the largest."}, "cohesion": {"method": "The cell is parted between its two materials by 13 Å of vacuum, with a dipole correction, and relaxed. The change in the work of separation is the guest's energy on the faces less that in its lowest form at the interface (Rice and Wang's measure), so a positive one strengthens it and a negative one embrittles it. This is ideal brittle parting, with no plasticity, and it matters only as far as the guest gathers there. r²SCAN relaxed 5 of the potential's forms on the faces. The two materials stay joined at the cell's second interface.", "lab_check": "This sort missed its lab check, of the sign of a guest's effect on adhesion. With the guest in the lowest form that counted on either face, r²SCAN (in some cases r²SCAN+rVV10) had the right sign in 12 of 13 cases where it lowers a measured adhesion, and in 6 of 11 where it raises one (3 of 11 before we found values on oxides' faces unsound, and stopped counting them). With the guest kept on the wire's face those were 9 of 13 and 9 of 11. Most of the measurements are loose, and a bare face can be far more reactive than a real one.", "doubts": ["Some of these results are doubtful; see the notes after them."], "with_the_guest_on_the_face_of_the_wire": {"form": "in place of Cu, 1.9 Å beneath the outermost plane of the face of Cu", "r²SCAN": {"site_without_the_guest": {"neighbours": "12 Cu at a mean 2.52 Å", "Voronoi_volume_A3": 11.4}, "guest_to_neighbours_A": {"Cu": [2.51, 2.52, 2.52, 2.56, 2.56, 2.56, 2.56, 2.56, 2.56, 2.6, 2.6, 2.6]}, "guest_Voronoi_volume_A3": 11.8, "largest_move_of_the_host_A": 0.09, "guest_Bader_charge_e": 0.05, "guest_Hirshfeld_moment_muB": 0.0, "change_in_work_function_eV": -0.02, "segregation_energy_eV": 0.0}, "PBEsol": {"guest_Hirshfeld_moment_muB": 0.0}, "RPBE": {"guest_Hirshfeld_moment_muB": 0.0}, "change_in_work_of_separation_eV_per_guest": {"r²SCAN": 1.15, "PBEsol": 1.1, "RPBE": 1.04}, "at_this_coverage": {"r²SCAN": {"J_m2": 0.26, "percent_of_the_clean_work": 7.8}}, "agreement": "The methods agree on the sign. In r²SCAN, PBEsol and RPBE it raises the work of this parting, which isn't the easiest. They span 0.11 eV, or 10% of the largest."}, "with_the_guest_on_the_face_of_the_other_material": {"form": "added, 1.5 Å beyond the outermost plane of the face of SiC", "r²SCAN": {"guest_to_neighbours_A": {"C": [2.25], "Si": [2.32, 2.32, 2.32]}, "largest_move_of_the_host_A": 0.11, "guest_Bader_charge_e": -0.97, "guest_Hirshfeld_moment_muB": 0.07, "change_in_work_function_eV": -0.99, "segregation_energy_eV": -0.06}, "PBEsol": {"guest_Hirshfeld_moment_muB": 0.17}, "RPBE": {"guest_Hirshfeld_moment_muB": 0.1}, "change_in_work_of_separation_eV_per_guest": {"r²SCAN": 1.1, "PBEsol": 1.08, "RPBE": 0.84}, "at_this_coverage": {"r²SCAN": {"J_m2": 0.24, "percent_of_the_clean_work": 7.4}}, "agreement": "The methods agree on the sign. In r²SCAN, PBEsol and RPBE it raises the work of separation of the interface. They span 0.26 eV, or 24% of the largest."}, "notes_on_the_results": {"doubts": ["In r²SCAN, PBEsol and RPBE, on the faces, the cell without the guest is magnetic, and the guest can change its moments.", "The clean Cu parts more easily within itself, so this isn't where the joint would break, and its own atoms may also gain by staying on the other face."]}}, "structure": {"about": "The lowest form at the interface, relaxed in r²SCAN, in Å, from the guest outwards. The interface is normal to z.", "cell": [[8.849, 2.189, 0.0], [-6.32, 6.568, 0.0], [0.0, 0.0, 24.691]], "atoms": "Re 0.00 0.00 0.00; C 0.09 -0.05 2.42; Si -0.33 1.69 1.84; Si -1.20 -1.28 1.83; Cu 2.52 -0.03 -0.42; Cu -1.38 -2.13 -0.44; Cu 1.22 -2.24 -0.36; Si 1.79 -0.55 1.82; Cu 1.28 2.26 -0.32; Cu -1.28 2.26 -0.37; Cu -2.63 0.09 -0.36; Cu 1.17 0.79 -2.38; Cu -0.06 -1.38 -2.40; Cu -1.32 0.77 -2.38; Cu 2.46 -1.42 -2.48; C -2.01 2.14 2.49; Si -3.28 0.93 1.82; C -2.86 -0.78 2.47; Cu -0.08 2.98 -2.47; Cu -2.62 -1.39 -2.50; C 0.95 2.87 2.48; C -0.73 -2.97 2.47; C 3.05 0.68 2.47; Si 2.64 2.39 1.81; C 2.21 -2.25 2.46; Si 0.95 -3.47 1.80; Si 0.11 -0.06 4.36; Cu 3.78 -2.20 -0.48; Cu -3.84 2.20 -0.36; Cu 1.19 -3.60 -2.47; Cu 3.69 0.79 -2.51; Cu -1.34 -3.58 -2.51; Cu 2.43 2.99 -2.47; Cu -2.60 2.95 -2.50; Cu -3.88 0.78 -2.47; Cu 1.14 -0.64 -4.51; Cu -0.12 1.53 -4.51; Cu -1.37 -0.64 -4.52; Cu 4.97 0.05 -0.50; Si 4.73 0.18 1.81; Si 3.91 -2.73 1.81; Cu -5.14 0.04 -0.40; C -1.57 0.43 4.98; Si -2.00 2.14 4.38; Si -2.85 -0.79 4.37; C 1.37 1.15 4.98; C 0.53 -1.76 4.98; Si 0.96 2.87 4.37; Cu -0.11 -2.82 -4.53; Si -0.73 -2.98 4.37; Cu 2.38 1.54 -4.52; Si 3.06 0.67 4.36; Si 2.22 -2.25 4.36; Cu -2.64 1.52 -4.52; C -4.95 1.41 2.50; Cu 4.98 -1.40 -2.53; Cu 2.41 -2.84 -4.54; Cu 3.66 -0.66 -4.56; C 5.17 -1.51 2.48; Cu -2.64 -2.83 -4.56; Cu 1.14 3.73 -4.54; Cu -1.38 3.71 -4.55; Cu -3.92 -0.65 -4.54; C -0.73 3.35 5.00; C -2.42 -2.49 4.99; C 3.48 -1.03 4.99; Cu -0.16 0.10 -6.60; Cu 6.31 -2.12 -0.47; C -3.68 2.62 5.01; C -4.53 -0.31 5.00; Si -4.95 1.40 4.38; Cu -6.37 2.25 -0.38; Si 5.17 -1.52 4.36; Cu 2.36 0.10 -6.60; Cu 1.11 -2.08 -6.60; Cu -5.18 1.54 -4.53; Cu 1.09 2.29 -6.60; Cu -1.41 -2.08 -6.61; Si -1.56 0.42 6.89; Si 1.38 1.15 6.89; Cu -1.43 2.28 -6.60; Cu -2.69 0.10 -6.60; Si 0.55 -1.76 6.89; Si 6.85 -1.99 1.81; C -0.30 1.64 7.51; Si -0.72 3.34 6.89; C -1.14 -1.29 7.51; Si -2.41 -2.50 6.88; C 1.82 -0.55 7.51; Si 3.49 -1.04 6.88; Cu 3.64 -2.10 -6.61; Cu -3.96 2.29 -6.60; Cu 4.89 0.10 -6.60; C -3.25 0.90 7.51; Si -4.51 -0.31 6.89; Si -3.67 2.61 6.90; C 2.65 2.37 7.51; C 0.97 -3.47 7.53; Cu -5.23 0.10 -6.59; C -6.63 1.89 5.01; Cu 1.06 0.85 -8.66; Cu -0.19 -1.33 -8.67; Cu -1.47 0.85 -8.66; C 4.76 0.18 7.51; C 3.91 -2.74 7.52; Cu 2.34 -1.34 -8.67; Cu -0.21 3.05 -8.65; Cu -2.73 -1.33 -8.66; Cu 6.16 -2.08 -6.60; Cu 3.59 0.85 -8.66; Cu 1.06 -3.53 -8.67; Cu -1.46 -3.51 -8.67; Cu 2.32 3.05 -8.66; Cu -6.48 2.30 -6.60; Si -0.29 1.63 9.42; Si -1.12 -1.29 9.42; Cu -2.74 3.04 -8.67; Cu -4.01 0.85 -8.66; Si 1.83 -0.55 9.43; Si -6.62 1.88 6.90; C 0.14 -0.08 9.99; Si -3.23 0.89 9.43; Cu 4.86 -1.33 -8.67; Si 2.66 2.37 9.42; Si 0.98 -3.48 9.44; C 6.86 -2.01 7.52; C -1.98 2.11 9.99; C 0.98 2.85 9.99; C -2.81 -0.82 10.04; C -0.71 -3.00 10.05; C 3.10 0.67 10.04; Si 4.77 0.17 9.40; C 2.24 -2.26 10.05; Si 3.92 -2.76 9.42; Cu 1.05 -0.58 -10.73; Cu -0.25 1.61 -10.71; Cu -1.49 -0.58 -10.73; Cu 2.27 1.62 -10.72; Cu -0.23 -2.75 -10.76; Cu -2.79 1.58 -10.73; C -4.92 1.38 10.05; Cu 3.56 -0.59 -10.73; Cu 2.29 -2.80 -10.75; C 5.17 -1.53 10.04; Cu -2.77 -2.76 -10.73; Cu 1.01 3.82 -10.72; Cu -4.06 -0.59 -10.73; Si 6.87 -2.02 9.43; Cu -0.19 0.16 11.94; Cu 1.05 -2.01 11.85; Cu 4.80 -2.79 -10.72; Cu -5.33 1.61 -10.75; Cu -1.51 -2.05 11.86; Cu 2.31 0.26 11.91; Cu 0.94 2.45 11.94; Cu -2.77 0.06 11.91; Cu -1.61 2.28 11.94; Cu 3.46 -2.04 11.86; Cu -4.10 2.29 11.85; Cu 4.77 0.17 11.86; Cu -5.34 0.22 11.86; Cu 5.92 -2.00 11.91; Cu -6.65 2.41 11.85"}, "run_times": ["relaxations with the learned potential PET-MAD, which propose the guest's sites, 3 runs (108 to 163 atoms): 167 to 421 s each on 16 vCPUs (AMD EPYC).", "r²SCAN relaxation, 8 runs (108 to 163 atoms): 95 to 417 s each on 8 vCPUs (AMD EPYC, AMD EPYC 9755).", "r²SCAN single point, with a search for lower electronic states, in the DFT code, 2 runs (108 atoms): 354 to 816 s each on 16 vCPUs (AMD EPYC, Intel Xeon).", "PBEsol stresses of the perfect crystal, for its lattice, in the DFT code (1 atoms): 4 s on 16 vCPUs (AMD EPYC).", "PBEsol single point, with a search for lower electronic states, in the DFT code, 2 runs (108 atoms): 428 to 1,182 s each on 8 vCPUs (AMD EPYC, Intel Xeon).", "RPBE stresses of the perfect crystal, for its lattice, in the DFT code (1 atoms): 5 s on 16 vCPUs (AMD EPYC).", "RPBE single point, with a search for lower electronic states, in the DFT code, 2 runs (108 atoms): 426 to 1,255 s each on 8 vCPUs (AMD EPYC, Intel Xeon).", "r²SCAN relaxation, 6 runs (163 atoms): 228 to 701 s each on 16 vCPUs (AMD EPYC, AMD EPYC 9755, Intel Xeon, Intel Xeon 6975P-C).", "r²SCAN single point, with a search for lower electronic states, in the DFT code, 2 runs (163 atoms): 42 to 86 s each on one H200.", "r²SCAN single point, with a search for lower electronic states, in the DFT code, 8 runs (163 to 164 atoms): 34 to 197 s each on one H100.", "PBEsol single point, with a search for lower electronic states, in the DFT code, 4 runs (163 to 164 atoms): 30 to 91 s each on one H100.", "PBEsol single point, with a search for lower electronic states, in the DFT code, 2 runs (163 atoms): 23 to 76 s each on one H200.", "RPBE single point, with a search for lower electronic states, in the DFT code, 4 runs (163 to 164 atoms): 32 to 83 s each on one H100.", "RPBE single point, with a search for lower electronic states, in the DFT code, 2 runs (163 atoms): 25 to 63 s each on one H200.", "r²SCAN relaxation (163 atoms): 30 s on one H200.", "r²SCAN relaxation, 6 runs (163 to 164 atoms): 20 to 38 s each on one H100."]}